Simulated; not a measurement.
{"formula": "AlSb", "space_group": "F-43m", "property": "a dopant's or impurity's charge states, levels and formation energy", "of": {"defect": "Cr on Al's site"}, "series": ["Guests on Al's site in AlSb (F-43m)", "Cr on Al's site in different crystals"], "results": {"r²SCAN+rVV10": {"method": {"name": "r²SCAN+rVV10 supercell at one k-point, searched from several starting structures in PBEsol, corrected for its size, and set against HSE06's band edges, with the energies of the states that are stable or nearly so from a larger supercell of 128 atoms at four k-points", "program": "VASP 6.6.1 for the supercells and the alignment of the band edges, and our DFT code for the host's permittivities, gap in HSE06 and competing phases, with our own scripts for the search, the relaxations and the size correction", "known_error": "As it's run here, against 45 measured levels of 3d metals on a site (19 in Si or Ge), this method was 0.21 eV off on average, or 17% of the gap (101% at worst), and mostly too high, where guessing mid-gap is 24% off. Any that it didn't find in the gap (8) count as at its edge. That missed our pass mark, since it often mistook the change from one guest to another. As it's run here, 30 levels of 3d metals were 0.19 eV from measured ones on average, or 22% of their mean depth, and mostly too high. Any that it didn't find in the gap (1) count as at its edge. The tests of the method as it's run here weren't blind: the calculation, and our rules for which values count, were refined after results on those cases had been seen, though nothing was fitted to them. With earlier builds and no larger supercell, a blind test passed our mark on 28 levels of Ti to Cu, nearly all in tetrahedral semiconductors, whose depths were 0.18 eV from measured ones on average (21% of the mean depth), though both in gaps of over 3.5 eV were 0.8 eV too high. Formation energies were checked only for 8 interstitial 3d metals in Si, and were 0.43 eV (16%) from measured ones on average, and mostly too low.", "formation_energies": "They are VASP's, all raised by 0.04 eV, which is our DFT code's difference from it on single points at a charge of −1, each with its own elements. That is because VASP's PAW files here are lighter."}, "values": {"host_band_gap_in_HSE06_eV": 1.76, "stable_charges": [1, 0, -1, -2], "transition_levels": [{"charges": "+1/0", "above_valence_band_eV": 0.29, "below_conduction_band_eV": 1.46}, {"charges": "0/-1", "above_valence_band_eV": 0.82, "below_conduction_band_eV": 0.94}, {"charges": "-1/-2", "above_valence_band_eV": 1.45, "below_conduction_band_eV": 0.31}], "formation_energy_with_fermi_level_at_valence_band_top_eV": {"+1": 1.35, "0": 1.64, "-1": 2.46, "-2": 3.91}, "formation_energy_with_fermi_level_in_mid_gap_eV": 1.58, "growth_for_these_energies": {"favours_the_defect": "most", "chemical_potentials_from_elements_at_0_K_eV": {"Cr": -0.13, "Al": -0.31}, "in_equilibrium_with": ["solid CrSb from the Materials Project"]}, "unpaired_electrons": {"+1": 2, "0": 3, "-1": 4, "-2": 5}, "capture_of_a_carrier": {"check_of_the_relaxation_energy": {"method": "r²SCAN+rVV10 in VASP, on its own structures, corrected for each cell's size", "in_the_first_supercell_at_one_k_point_eV": 0.14, "in_128_atoms_with_four_k_points_eV": 0.09, "note": "With those four the defect's level is a partly filled band, which can hide a real Jahn–Teller distortion, so that cell's value may itself be too low."}, "charge_before": 0, "captures": "electron", "zero_phonon_line_eV": 0.94, "relaxation_energy_eV": 0.14, "mean_phonon_energy_meV": 29, "huang_rhys_factor": 4.8, "classical_barrier_to_nonradiative_capture_eV": 1.15, "emission_peak_if_radiative_eV": 0.8, "emission_width_at_300_K_eV": 0.21}}, "bader_charges": {"method": "Bader's partition of r²SCAN+rVV10's density in our DFT code, on VASP's structures and spins, in units of e. They are usually much smaller than formal charges.", "by_the_cell's_charge": {"+1": {"guest": 0.81, "atom_that_it_replaces": 1.84, "nearest_neighbours": [{"element": "Sb", "count": 4, "mean_charge": -1.47, "in_the_perfect_crystal": -1.84}]}, "0": {"guest": 0.79, "atom_that_it_replaces": 1.84, "nearest_neighbours": [{"element": "Sb", "count": 4, "mean_charge": -1.58, "in_the_perfect_crystal": -1.84}]}, "−1": {"guest": 0.73, "atom_that_it_replaces": 1.84, "nearest_neighbours": [{"element": "Sb", "count": 4, "mean_charge": -1.69, "in_the_perfect_crystal": -1.84}]}, "−2": {"guest": 0.59, "atom_that_it_replaces": 1.84, "nearest_neighbours": [{"element": "Sb", "count": 4, "mean_charge": -1.76, "in_the_perfect_crystal": -1.84}]}}}, "second_code": {"method": "Our DFT code repeated the stable states in r²SCAN+rVV10 as single points on VASP's structures and spins, with its own PAW files and its own energies of the elements. It then searched each for a lower electronic state, with the spin free and the atoms held. The structures, the band edges, any change in a larger supercell and any hydrogen-like estimate are taken from the first calculation, so those aren't checked.", "levels_above_valence_band": {"(+1/0)": {"VASP_eV": 0.29, "dft_eV": 0.3, "difference_as_percent_of_the_gap": 0.5}, "(0/−1)": {"VASP_eV": 0.82, "dft_eV": 0.83, "difference_as_percent_of_the_gap": 0.6}, "(−1/−2)": {"VASP_eV": 1.45, "dft_eV": 1.47, "difference_as_percent_of_the_gap": 1.3}}, "formation_energy_from_the_elements_in_mid_gap": {"VASP_eV": 1.72, "dft_eV": 1.76, "difference_as_percent": 2.5}, "search_by_charge": {"+1": "It found no state more than 0.05 eV lower.", "0": "It found no state more than 0.05 eV lower.", "−1": "It found no state more than 0.05 eV lower.", "−2": "It found no state more than 0.05 eV lower."}}}, "HSE06": {"method": {"name": "HSE06 supercell at one k-point, with the atoms relaxed from where r²SCAN+rVV10 left them after a search in PBEsol, and corrected for its size, with r²SCAN+rVV10's changes of energy in a larger supercell of 128 atoms at four k-points", "program": "Our DFT code, after the semilocal runs in VASP 6.6.1, with our own scripts for the search, the relaxations and the size correction", "known_error": "As it's run here, against 45 measured levels of 3d metals on a site (19 in Si or Ge), this method was 0.18 eV off on average, or 16% of the gap (101% at worst), where guessing mid-gap is 24% off. Any that it didn't find in the gap (7) count as at its edge. That missed our pass mark, since it often mistook the change from one guest to another. As it's run here, 30 levels of 3d metals were 0.18 eV from measured ones on average, or 21% of their mean depth. Any that it didn't find in the gap (5) count as at its edge. The tests of the method as it's run here weren't blind: the calculation, and our rules for which values count, were refined after results on those cases had been seen, though nothing was fitted to them."}, "values": {"host_band_gap_eV": 1.76, "stable_charges": [1, 0, -1, -2], "transition_levels": [{"charges": "+1/0", "above_valence_band_eV": 0.04, "below_conduction_band_eV": 1.72}, {"charges": "0/-1", "above_valence_band_eV": 0.55, "below_conduction_band_eV": 1.21}, {"charges": "-1/-2", "above_valence_band_eV": 1.37, "below_conduction_band_eV": 0.39}], "capture_of_a_carrier": {"check_of_the_relaxation_energy": {"method": "r²SCAN+rVV10 in VASP, on its own structures, corrected for each cell's size", "in_the_first_supercell_at_one_k_point_eV": 0.14, "in_128_atoms_with_four_k_points_eV": 0.09, "note": "With those four the defect's level is a partly filled band, which can hide a real Jahn–Teller distortion, so that cell's value may itself be too low."}, "charge_before": 0, "captures": "electron", "zero_phonon_line_eV": 1.21, "relaxation_energy_eV": 0.15, "mean_phonon_energy_meV": 28, "huang_rhys_factor": 5.2, "classical_barrier_to_nonradiative_capture_eV": 1.92, "emission_peak_if_radiative_eV": 1.06, "emission_width_at_300_K_eV": 0.21}}}, "DD-RSH-CAM": {"method": {"name": "DD-RSH-CAM supercell at one k-point, with the atoms relaxed from where r²SCAN+rVV10 left them after a search in PBEsol, and corrected for its size, with r²SCAN+rVV10's changes of energy in a larger supercell of 128 atoms at four k-points", "program": "Our DFT code, after the semilocal runs in VASP 6.6.1, with our own scripts for the search, the relaxations and the size correction", "known_error": "As it's run here, against 42 measured levels of 3d metals on a site (19 in Si or Ge), this method was 0.23 eV off on average, or 19% of the gap (89% at worst), where guessing mid-gap is 24% off. Any that it didn't find in the gap (7) count as at its edge. That missed our pass mark, since it often mistook the change from one guest to another. It gave no value for 3 more. As it's run here, 27 levels of 3d metals were 0.44 eV from measured ones on average, or 51% of their mean depth. We count that as a miss. Any that it didn't find in the gap (7) count as at its edge. It gave no value for 3 more, which may be the harder ones. The tests of the method as it's run here weren't blind: the calculation, and our rules for which values count, were refined after results on those cases had been seen, though nothing was fitted to them."}, "values": {"host_band_gap_eV": 1.79, "stable_charges": null, "transition_levels": [{"charges": "+1/0", "above_valence_band_eV": null, "below_conduction_band_eV": null}, {"charges": "0/-1", "above_valence_band_eV": 0.42, "below_conduction_band_eV": 1.37}, {"charges": "-1/-2", "above_valence_band_eV": 1.57, "below_conduction_band_eV": 0.22}], "capture_of_a_carrier": {"check_of_the_relaxation_energy": {"method": "r²SCAN+rVV10 in VASP, on its own structures, corrected for each cell's size", "in_the_first_supercell_at_one_k_point_eV": 0.14, "in_128_atoms_with_four_k_points_eV": 0.09, "note": "With those four the defect's level is a partly filled band, which can hide a real Jahn–Teller distortion, so that cell's value may itself be too low."}, "charge_before": 0, "captures": "electron", "zero_phonon_line_eV": 1.37, "relaxation_energy_eV": 0.15, "mean_phonon_energy_meV": 28, "huang_rhys_factor": 5.6, "classical_barrier_to_nonradiative_capture_eV": 2.4, "emission_peak_if_radiative_eV": 1.22, "emission_width_at_300_K_eV": 0.22}}}}, "agreement": "The functionals r²SCAN+rVV10 and HSE06 agree that this defect can turn positive (a donor level) or negative (an acceptor level), and that it is stable at a charge of +1, 0, −1 and −2. A level counts here however deep it is, and needn't dope the crystal. The defect has no settled list of charges in DD-RSH-CAM. Of the levels that can be compared, (0/−1) differs most: r²SCAN+rVV10, HSE06 and DD-RSH-CAM put it 47%, 31% and 23% of the way up their gaps, and differ by 24% of the gap. Levels that aren't settled in DD-RSH-CAM are left out of this comparison, and may differ more. These results aren't independent: the hybrids start from r²SCAN+rVV10's structures and spins, or from each other's, and try no other charge, and r²SCAN+rVV10 takes HSE06's band edges.", "formation_energy_from_the_elements_in_mid_gap": {"about": "The guest comes from its element at 0 K, and any atom that it replaces returns to its own, so no compound limits their chemical potentials. The Fermi level is in the middle of HSE06's gap, and each method has its own lowest charge there. The elements have r²SCAN's structures and magnetic orders in each method, but for weak moments and moves worth under 0.05 eV, and any change that r²SCAN found in a larger supercell is added in each. Unless it's noted otherwise, the r²SCAN and rev-vdW-DF2 values are VASP's, shifted by our DFT code's difference from it on single points in r²SCAN. The HSE06 value comes from the same code and supercells as its levels, with no dispersion forces. The rev-vdW-DF2 value comes from single points in VASP on r²SCAN's structures and spins, at each charge within 0.5 eV of the lowest in r²SCAN. HSE06's and rev-vdW-DF2's formation energies haven't been checked against measurements. The charge in mid-gap is −1 in r²SCAN+rVV10, −1 in HSE06, 0 in rev-vdW-DF2. HSE06's value rests on elemental Cr, and a hybrid is poorly suited to a magnetic metal.", "r²SCAN+rVV10": {"program": "VASP, shifted towards our DFT code", "charge": -1, "energy_eV": 1.76}, "HSE06": {"program": "our DFT code", "charge": -1, "energy_eV": 1.37, "by_charge_with_fermi_level_at_valence_band_top_eV": {"+1": 1.66, "0": 1.7, "−1": 2.25, "−2": 3.62}}, "rev-vdW-DF2": {"program": "VASP, shifted towards our DFT code", "charge": 0, "energy_eV": 2.16}, "agreement": {"on_the_sign": "they agree", "spread_eV": 0.79, "spread_as_percent_of_the_mean_size": 45}}, "explaining_quantities": {"about": "These are for the first supercell, and the charges that came out stable, except those whose energy is only an estimate. Each functional relaxes from the last one's structure, and stops once it's predicted to gain under 8 meV more (16 in r²SCAN, after its first step), so distances may be a few hundredths of an Å off its own minimum, or still the last one's. One k-point can split bonds that should be equal, by as much as 6% for a soft centre in a narrow gap, and so a splitting of that size doesn't show a real distortion. A guest's move off its site may be false too. Orbitals are Kohn–Sham ones at the supercell's one k-point, which misses the band edges, and count from that functional's own valence-band top with no correction for the cell's charge, so they aren't transition levels. The nearest atoms needn't all be bonded.", "host_band_edges_on_r²SCAN+rVV10's_structure_with_the_mean_potentials_aligned": {"r²SCAN+rVV10": {"valence_band_top_eV": 0.0, "conduction_band_bottom_eV": 1.42}, "HSE06": {"valence_band_top_eV": -0.26, "conduction_band_bottom_eV": 1.49}}, "host_static_permittivity_in_r²SCAN_principal_values": [11.5, 11.5, 11.5], "r²SCAN+rVV10": {"moments_and_shares": "within VASP's atomic spheres", "nearest_atoms_of_the_replaced_atom_Å": {"Sb": [2.67, 2.67, 2.67, 2.67]}, "by_charge": {"+1": {"nearest_atoms_Å": {"Sb": [2.66, 2.66, 2.66, 2.66]}, "guest_off_its_site_Å": 0.12, "largest_move_of_a_host_atom_Å": 0.09, "the_cell's_moment_μB": 2, "moment_on_the_guest_μB": 3.04, "highest_filled_orbital": {"eV": -0.16, "percent_on_the_guest": 4}, "lowest_empty_orbital": {"eV": 0.07, "percent_on_the_guest": 56}}, "0": {"nearest_atoms_Å": {"Sb": [2.65, 2.66, 2.68, 2.68]}, "guest_off_its_site_Å": 0.05, "largest_move_of_a_host_atom_Å": 0.11, "the_cell's_moment_μB": 3, "moment_on_the_guest_μB": 3.21, "highest_filled_orbital": {"eV": -0.08, "percent_on_the_guest": 52}, "lowest_empty_orbital": {"eV": 0.49, "percent_on_the_guest": 57}}, "-1": {"nearest_atoms_Å": {"Sb": [2.67, 2.67, 2.67, 2.68]}, "guest_off_its_site_Å": 0.01, "largest_move_of_a_host_atom_Å": 0.07, "the_cell's_moment_μB": 4, "moment_on_the_guest_μB": 3.4, "highest_filled_orbital": {"eV": 0.48, "percent_on_the_guest": 62}, "lowest_empty_orbital": {"eV": 0.95, "percent_on_the_guest": 61}}, "-2": {"nearest_atoms_Å": {"Sb": [2.65, 2.65, 2.66, 2.66]}, "guest_off_its_site_Å": 0.06, "largest_move_of_a_host_atom_Å": 0.07, "the_cell's_moment_μB": 5, "moment_on_the_guest_μB": 3.58, "highest_filled_orbital": {"eV": 1.05, "percent_on_the_guest": 67}, "lowest_empty_orbital": {"eV": 1.79, "percent_on_the_guest": 1}}}}, "HSE06": {"moments_and_shares": "Hirshfeld's and Voronoi's, in our DFT code", "nearest_atoms_of_the_replaced_atom_Å": {"Sb": [2.67, 2.67, 2.67, 2.67]}, "by_charge": {"+1": {"nearest_atoms_Å": {"Sb": [2.69, 2.69, 2.69, 2.69]}, "guest_off_its_site_Å": 0.12, "largest_move_of_a_host_atom_Å": 0.1, "the_cell's_moment_μB": 2, "moment_on_the_guest_μB": 3.54, "highest_filled_orbital": {"eV": -0.2, "percent_on_the_guest": 2}, "lowest_empty_orbital": {"eV": 0.41, "percent_on_the_guest": 38}}, "0": {"nearest_atoms_Å": {"Sb": [2.67, 2.68, 2.71, 2.71]}, "guest_off_its_site_Å": 0.06, "largest_move_of_a_host_atom_Å": 0.12, "the_cell's_moment_μB": 3, "moment_on_the_guest_μB": 3.69, "highest_filled_orbital": {"eV": -0.16, "percent_on_the_guest": 2}, "lowest_empty_orbital": {"eV": 0.86, "percent_on_the_guest": 41}}, "-1": {"nearest_atoms_Å": {"Sb": [2.68, 2.68, 2.7, 2.7]}, "guest_off_its_site_Å": 0.01, "largest_move_of_a_host_atom_Å": 0.07, "the_cell's_moment_μB": 4, "moment_on_the_guest_μB": 3.87, "highest_filled_orbital": {"eV": 0.15, "percent_on_the_guest": 28}, "lowest_empty_orbital": {"eV": 1.46, "percent_on_the_guest": 50}}, "-2": {"nearest_atoms_Å": {"Sb": [2.66, 2.67, 2.68, 2.68]}, "guest_off_its_site_Å": 0.06, "largest_move_of_a_host_atom_Å": 0.07, "the_cell's_moment_μB": 5, "moment_on_the_guest_μB": 4.25, "highest_filled_orbital": {"eV": 0.85, "percent_on_the_guest": 42}, "lowest_empty_orbital": {"eV": 2.14, "percent_on_the_guest": 1}}}}, "DD-RSH-CAM": {"moments_and_shares": "Hirshfeld's and Voronoi's, in our DFT code", "nearest_atoms_of_the_replaced_atom_Å": {"Sb": [2.67, 2.67, 2.67, 2.67]}, "by_charge": {"+1": {"is_settled": false, "nearest_atoms_Å": {"Sb": [2.71, 2.75, 2.76, 2.76]}, "guest_off_its_site_Å": 0.14, "largest_move_of_a_host_atom_Å": 0.17, "the_cell's_moment_μB": 2, "moment_on_the_guest_μB": 3.68, "highest_filled_orbital": {"eV": -0.16, "percent_on_the_guest": 2}, "lowest_empty_orbital": {"eV": 0.35, "percent_on_the_guest": 17}}, "0": {"is_settled": false, "nearest_atoms_Å": {"Sb": [2.69, 2.7, 2.75, 2.75]}, "guest_off_its_site_Å": 0.06, "largest_move_of_a_host_atom_Å": 0.12, "the_cell's_moment_μB": 3, "moment_on_the_guest_μB": 3.79, "highest_filled_orbital": {"eV": -0.13, "percent_on_the_guest": 2}, "lowest_empty_orbital": {"eV": 0.7, "percent_on_the_guest": 15}}, "-1": {"is_settled": false, "nearest_atoms_Å": {"Sb": [2.71, 2.71, 2.74, 2.74]}, "guest_off_its_site_Å": 0.01, "largest_move_of_a_host_atom_Å": 0.08, "the_cell's_moment_μB": 4, "moment_on_the_guest_μB": 3.88, "highest_filled_orbital": {"eV": -0.05, "percent_on_the_guest": 16}, "lowest_empty_orbital": {"eV": 2.04, "percent_on_the_guest": 50}}, "-2": {"is_settled": false, "nearest_atoms_Å": {"Sb": [2.68, 2.68, 2.69, 2.69]}, "guest_off_its_site_Å": 0.06, "largest_move_of_a_host_atom_Å": 0.07, "the_cell's_moment_μB": 5, "moment_on_the_guest_μB": 4.39, "highest_filled_orbital": {"eV": 0.72, "percent_on_the_guest": 33}, "lowest_empty_orbital": {"eV": 2.17, "percent_on_the_guest": 1}}}}}, "structure": {"host": {"relaxed_in": "r²SCAN+rVV10", "relaxed_by": "our DFT code", "cell": {"a": 6.158}, "sites": [["Al", "4a", 0, 0, 0], ["Sb", "4c", 0.25, 0.25, 0.25]], "starting_structure": "a measured one from the Crystallography Open Database"}, "defect_in_r²SCAN+rVV10": {"supercell_vectors_Å": [[9.237, 0.0, -9.237], [0.0, 9.237, -9.237], [9.237, 9.237, 0.0]], "the_16_nearest_atoms_from_the_guest_by_charge_Å": {"+1": [["Sb", 1.59, -1.44, -1.56], ["Sb", -1.57, -1.44, 1.59], ["Sb", 1.49, 1.62, 1.49], ["Sb", -1.49, 1.64, -1.48], ["Al", 0.0, -2.98, -3.09], ["Al", -3.1, -2.98, -0.01], ["Al", 0.03, -2.97, 3.12], ["Al", 3.12, -2.98, 0.04], ["Al", -3.07, 0.13, -3.06], ["Al", 3.08, 0.13, 3.08], ["Al", 3.12, 0.16, -3.09], ["Al", -3.1, 0.16, 3.12], ["Al", 0.04, 3.2, -3.06], ["Al", -3.06, 3.2, 0.05], ["Al", 3.08, 3.19, -0.02], ["Al", -0.02, 3.19, 3.08]], "0": [["Sb", -1.59, 1.41, -1.59], ["Sb", 1.58, 1.42, 1.59], ["Sb", 1.53, -1.57, -1.54], ["Sb", -1.55, -1.57, 1.53], ["Al", -0.02, 3.0, -3.07], ["Al", 3.07, 3.0, 0.03], ["Al", -3.08, 2.99, -0.01], ["Al", 0.02, 3.0, 3.08], ["Al", 3.08, -0.02, -3.08], ["Al", -3.09, -0.02, 3.09], ["Al", 3.08, -3.11, 0.01], ["Al", 0.0, -3.11, 3.09], ["Al", -0.01, -3.12, -3.09], ["Al", -3.09, -3.11, 0.0], ["Al", 3.12, -0.06, 3.13], ["Al", -3.13, -0.07, -3.13]], "-1": [["Sb", 1.52, -1.59, -1.51], ["Sb", -1.5, -1.59, 1.53], ["Sb", -1.53, 1.56, -1.54], ["Sb", 1.54, 1.55, 1.55], ["Al", 3.05, -0.01, -3.03], ["Al", -3.03, -0.01, 3.05], ["Al", -3.06, 0.04, -3.06], ["Al", 3.07, 0.04, 3.07], ["Al", -3.06, 3.09, -0.02], ["Al", 3.07, 3.08, 0.05], ["Al", -0.03, 3.09, -3.06], ["Al", -3.07, -3.09, 0.02], ["Al", 0.01, -3.09, -3.07], ["Al", 0.04, 3.09, 3.08], ["Al", 3.08, -3.09, 0.0], ["Al", 0.0, -3.09, 3.09]], "-2": [["Sb", 1.57, -1.48, -1.54], ["Sb", -1.55, -1.48, 1.57], ["Sb", -1.51, 1.59, -1.5], ["Sb", 1.51, 1.58, 1.52], ["Al", 0.06, -3.01, -3.05], ["Al", -3.06, -3.0, 0.07], ["Al", -3.05, 0.11, -3.04], ["Al", 3.07, -3.01, -0.04], ["Al", -0.05, -3.01, 3.08], ["Al", 3.05, 0.11, 3.06], ["Al", 3.09, 0.02, -3.07], ["Al", -0.04, 3.11, -3.04], ["Al", -3.07, 0.02, 3.09], ["Al", 3.06, 3.11, 0.06], ["Al", -3.05, 3.12, -0.02], ["Al", 0.05, 3.11, 3.07]]}}}, "notes": {"on all the methods": ["Charges from +3 to −3 were calculated, in a supercell of 54 atoms whose images lie 13.1 Å apart. There, at one mean-value k-point, away from Γ, VASP relaxed 52 defect structures with PBEsol, and then, with r²SCAN+rVV10, the best at each charge that the defect held. A relaxation stops, often at its first step in the second functional, once it is predicted to gain under 4 meV more in the first or 8 meV in the second (16 after its first step), and that gain is counted. One that runs out of steps may have up to 50 meV left. The size correction (after Kumagai and Oba) uses a static permittivity of 11.5. Of the structures in PBEsol, 16 began from random distortions, at charges of +1, 0, −1 and −2. Where PBEsol left other forms near the best there, the lowest few were relaxed in r²SCAN+rVV10 too. That stage found no clearly lower state that is counted.", "Only the nearest neighbours are listed, so longer bonds may be left out.", "Every value leaves out spin–orbit coupling, which in r²SCAN+rVV10 narrows the host's gap by 0.21 eV (14%).", "The host was relaxed with its symmetry kept. On a coarser k-mesh that both codes took, VASP's gap with the supercell's PAW files differs from our DFT code's in HSE06 by +0.052 eV (+3.0%), and in DD-RSH-CAM by +0.204 eV (+11.4%). The conduction-band bottom is set by our DFT code's gap, so depths below it from VASP's cells would change by as much against VASP's own.", "DD-RSH-CAM's share of exact exchange comes from the electronic permittivity in r²SCAN, and wasn't made self-consistent. Fitted to the screening in the random-phase approximation on r²SCAN's bands, its inverse range is 1.14 Å⁻¹.", "The search can still miss a lower structure. In 91 settled defects of a random sample, twelve further random starting structures at each charge that they held lowered the least energy at some Fermi level by over 0.1 eV in 11, in r²SCAN's first supercell. The median of those falls was 0.4 eV (17% of the gap), and the largest 1.9 eV. Counting unstable charges too, 27 of 424 states fell by over 0.1 eV. This record's values include no such further random structures.", "To scale any error here, 0.1 eV is 5.7% of this crystal's gap in HSE06. The tests and other runs of ours that the methods' notes cite mostly used earlier builds of the programs."], "on r²SCAN+rVV10": ["Aligned by the mean electrostatic potential, HSE06's valence-band top lies 0.26 eV below r²SCAN+rVV10's, and its conduction-band bottom 0.07 eV above r²SCAN+rVV10's, whose gap is 1.42 eV with the supercell's settings. Unless it is said below, a deep level stays put while those edges move, so its depth changes by that edge's shift.", "With r²SCAN+rVV10, VASP also relaxed the states that are stable or nearly so in a larger supercell, of 128 atoms whose images lie 17.4 Å apart, and corrected them likewise. That changed their energies by −0.02 eV at +1, +0.14 eV at 0, +0.11 eV at −1 and −0.06 eV at −2. In that cell they and the perfect crystal were last relaxed with four k-points in place of one, which by itself changed their energies by up to 0.08 eV. The results include those changes, while the structures and the relaxation that follows a capture are the first cell's. Any other charge takes the change of the nearest one that was repeated. Counting from the valence-band top, the first cell alone gave (+1/0) at 0.14 eV; (0/−1) at 0.85 eV; (−1/−2) at 1.61 eV. A still larger cell might move (+1/0), (−1/−2) and the formation energy by up to as much again, either way.", "At a charge of +1, with two unpaired electrons and 78% of the atoms' spin on one Cr, it has 4 Sb at 2.66 Å, where Al had 4 Sb at 2.67 Å. At a charge of 0, with three unpaired electrons and 85% of the atoms' spin on one Cr, it has 4 Sb at 2.65 to 2.68 Å, where Al had 4 Sb at 2.67 Å. At a charge of −1, with four unpaired electrons and 90% of the atoms' spin on one Cr, it has 4 Sb at 2.67 Å, where Al had 4 Sb at 2.67 Å. At a charge of −2, with five unpaired electrons and 92% of the atoms' spin on one Cr, it has 4 Sb at 2.66 Å, where Al had 4 Sb at 2.67 Å.", "At a charge of 0 the defect can capture an electron from the conduction-band bottom, which frees 0.94 eV. The atoms then move, by 3.0 amu^½ Å in mass-weighted distance, and give 0.14 eV to phonons, so the emission peaks at 0.80 eV. By the forces that set off that motion, the phonons' mean energy is 29 meV, and so the Huang–Rhys factor is 4.8. That makes the band 0.15 eV wide at half its height in the cold, and 0.21 eV at 300 K. The two states' parabolas cross 1.1 eV up, which is the classical barrier to capture without light. Any error in HSE06's gap passes into these energies. Stiff modes rule the phonons' mean energy, so the Huang–Rhys factor is a lower bound. This isn't the light of a transition within Cr's own d or f shells, which wasn't calculated. In our tests of an earlier version of this method in GaN, emission peaks were 0.15 to 0.9 eV too low, or 4 to 26% of its gap.", "Where Cr has a partly filled d or f shell, its levels are less sure, since r²SCAN misplaces such a shell.", "No formation energy is given at a charge of +3 or −3, where the spin that lay lowest in PBEsol had some of its charge in a band, so that the one that was kept may be an excited state.", "The chemical potentials rest on energies at 0 K in r²SCAN+rVV10, by our DFT code, of the elements, the host and any competing phases, each relaxed within its symmetry and searched for lower magnetic states in small cells. Those phases were picked from lists of known and predicted crystals by earlier calculations and learned potentials' estimates, so one may have been missed. Unmeasured cells that seem to be only the host with a little of the guest weren't counted.", "The formation energy depends only on the difference between the two chemical potentials, and other pairs may give the same."], "on HSE06": ["Our DFT code then relaxed the perfect cell and eight of the defect's structures in HSE06, on the same lattice but without dispersion forces. The perfect cell's atoms hardly moved. The valence-band top is the perfect cell's highest level, moved by HSE06's step from its k-point to the true top, and the gap of 1.8 eV is HSE06's by our DFT code.", "At each structure's end our DFT code searched for a lower electronic state, with the net spin free. The atoms were held in that search, so it can miss a state that is lower only once they have moved. At a charge of −3 it found a state 2.34 eV lower, with a net moment of 4.0 μB, which isn't counted, since a carrier is in a band or a wide orbital there, which gains too much by exchange with itself in so small a cell.", "With r²SCAN+rVV10, VASP also relaxed the states that are stable or nearly so in a larger supercell, of 128 atoms whose images lie 17.4 Å apart, and corrected them likewise. That changed their energies by −0.02 eV at +1, +0.14 eV at 0, +0.11 eV at −1 and −0.06 eV at −2. In that cell they and the perfect crystal were last relaxed with four k-points in place of one, which by itself changed their energies by up to 0.08 eV. HSE06 wasn't run in that cell, and its energies at those charges are given the same changes. A still larger cell might move a level by up to as much again, either way. Any other charge takes the change of the nearest one that was repeated.", "As the Fermi level rises through the gap, the defect's charge goes from +1 to 0, then −1, then −2. (+1/0) lies 0.04 eV above the valence-band top and 1.72 eV below the conduction-band bottom. (0/−1) lies 0.55 eV above the valence-band top and 1.21 eV below the conduction-band bottom. (−1/−2) lies 1.37 eV above the valence-band top and 0.39 eV below the conduction-band bottom.", "Counting from the valence-band top, the study from r²SCAN+rVV10's energies, in the same gap, has (+1/0) at 0.29 eV; (0/−1) at 0.82 eV; (−1/−2) at 1.45 eV.", "At a charge of +1, with two unpaired electrons and 70% of the atoms' spin on one Cr, it has 4 Sb at 2.69 Å, where Al had 4 Sb at 2.67 Å. At a charge of 0, with three unpaired electrons and 83% of the atoms' spin on one Cr, it has 4 Sb at 2.67 to 2.71 Å, where Al had 4 Sb at 2.67 Å. At a charge of −1, with four unpaired electrons and 92% of the atoms' spin on one Cr, it has 4 Sb at 2.69 Å, where Al had 4 Sb at 2.67 Å. At a charge of −2, with five unpaired electrons and 85% of the atoms' spin on one Cr, it has 4 Sb at 2.67 Å, where Al had 4 Sb at 2.67 Å.", "In HSE06 some of the charge is in a band at a charge of +3, so that state is left out.", "The defect's own relaxation in HSE06 gained 0.02 eV at +1, 0.01 eV at 0, 0.01 eV at −1, 0.01 eV at −2 and 0.03 eV at −3.", "At a charge of 0 the defect can capture an electron from the conduction-band bottom, which frees 1.21 eV. The atoms then move, by 3.0 amu^½ Å in mass-weighted distance, and give 0.15 eV to phonons, so the emission peaks at 1.06 eV. Of that relaxation, 0.02 eV is the correction for the cell's size, mostly for the ions' polarisation beyond it. The motion and its forces are only those within the cell. By the forces that set off that motion, the phonons' mean energy is 28 meV, and so the Huang–Rhys factor is 5.2. That makes the band 0.15 eV wide at half its height in the cold, and 0.21 eV at 300 K. The two states' parabolas cross 1.9 eV up, which is the classical barrier to capture without light. Any error in HSE06's gap passes into these energies. Stiff modes rule the phonons' mean energy, so the Huang–Rhys factor is a lower bound. This isn't the light of a transition within Cr's own d or f shells, which wasn't calculated. This hybrid's light, as it's calculated here, wasn't checked against measurement.", "Where Cr has a partly filled d or f shell, its levels are less sure, since its starting structures and spins come from semilocal functionals, and a hybrid too can misplace such a shell.", "The level (+1/0) lies so near the valence-band top that the charge +1 may not be stable."], "on DD-RSH-CAM": ["Our DFT code then relaxed the perfect cell and eight of the defect's structures in DD-RSH-CAM, on the same lattice but without dispersion forces. The perfect cell's atoms hardly moved. The valence-band top is the perfect cell's highest level, moved by DD-RSH-CAM's step from its k-point to the true top, and the gap of 1.8 eV is DD-RSH-CAM's by our DFT code. DD-RSH-CAM's share of exact exchange falls from 100% at short range to 10% at long range, which is the inverse of the crystal's electronic permittivity, and is half way between at 0.4 Å.", "A carrier is widely spread in the hybrid. In so small a cell such a hole's exchange with itself and the size correction tend to make its level too deep, and it may really be shallow. The levels beside a charge of +1 aren't settled.", "At each structure's end our DFT code searched for a lower electronic state, with the net spin free. The atoms were held in that search, so it can miss a state that is lower only once they have moved. At a charge of +1 that search, which begins afresh, ended 0.07 eV higher, so it says little of the state that counts.", "With r²SCAN+rVV10, VASP also relaxed the states that are stable or nearly so in a larger supercell, of 128 atoms whose images lie 17.4 Å apart, and corrected them likewise. That changed their energies by −0.02 eV at +1, +0.14 eV at 0, +0.11 eV at −1 and −0.06 eV at −2. In that cell they and the perfect crystal were last relaxed with four k-points in place of one, which by itself changed their energies by up to 0.08 eV. DD-RSH-CAM wasn't run in that cell, and its energies at those charges are given the same changes. A still larger cell might move a level by up to as much again, either way. Any other charge takes the change of the nearest one that was repeated.", "As the Fermi level rises through the gap, the defect's charge seems to go from +1 to 0, then −1, then −2. (+1/0) isn't settled, and came out 0.03 eV above the valence-band top and 1.76 eV below the conduction-band bottom. (0/−1) lies 0.42 eV above the valence-band top and 1.37 eV below the conduction-band bottom. (−1/−2) lies 1.57 eV above the valence-band top and 0.22 eV below the conduction-band bottom.", "Counting from the valence-band top, the study from r²SCAN+rVV10's energies, in HSE06's gap of 1.8 eV, has (+1/0) at 0.29 eV; (0/−1) at 0.82 eV; (−1/−2) at 1.45 eV. That puts (+1/0) 1.46 eV, (0/−1) 0.94 eV and (−1/−2) 0.31 eV below HSE06's conduction-band bottom.", "At a charge of +1, with two unpaired electrons and 69% of the atoms' spin on one Cr, it has 4 Sb at 2.71 to 2.76 Å, where Al had 4 Sb at 2.67 Å. At a charge of 0, with three unpaired electrons and 82% of the atoms' spin on one Cr, it has 4 Sb at 2.69 to 2.75 Å, where Al had 4 Sb at 2.67 Å. At a charge of −1, with four unpaired electrons and 95% of the atoms' spin on one Cr, it has 4 Sb at 2.71 to 2.74 Å, where Al had 4 Sb at 2.67 Å. At a charge of −2, with five unpaired electrons and 88% of the atoms' spin on one Cr, it has 4 Sb at 2.69 Å, where Al had 4 Sb at 2.67 Å.", "In DD-RSH-CAM some of the charge is in a band at a charge of +3 and −3, so those are left out.", "The defect's own relaxation in DD-RSH-CAM gained 0.11 eV at +1, 0.06 eV at 0, 0.05 eV at −1 and 0.02 eV at −2. At a charge of +1 a carrier has a wide orbital, which in so small a cell gains up to 0.16 eV too much by exchange with itself, so it may be bound that much less.", "At a charge of 0 the defect can capture an electron from the conduction-band bottom, which frees 1.37 eV. The atoms then move, by 2.6 amu^½ Å in mass-weighted distance, and give 0.15 eV to phonons, so the emission peaks at 1.22 eV. By the forces that set off that motion, the phonons' mean energy is 28 meV, and so the Huang–Rhys factor is 5.6. That makes the band 0.15 eV wide at half its height in the cold, and 0.22 eV at 300 K. The two states' parabolas cross 2.4 eV up, which is the classical barrier to capture without light. Any error in DD-RSH-CAM's gap passes into these energies. Stiff modes rule the phonons' mean energy, so the Huang–Rhys factor is a lower bound. This isn't the light of a transition within Cr's own d or f shells, which wasn't calculated. This hybrid's light, as it's calculated here, wasn't checked against measurement.", "Where Cr has a partly filled d or f shell, its levels are less sure, since its starting structures and spins come from semilocal functionals, and a hybrid too can misplace such a shell. That near the conduction-band bottom, and at so high a charge, (−1/−2) may not lie in the gap at all, given the error of the correction for the cell's size."]}, "run_times": ["HSE06 single point, with a search for lower states, in our DFT code, 2 runs (54 atoms): 15 to 16 s each on one H200.", "HSE06 relaxation, with a search for lower states, in our DFT code, 9 runs (54 atoms): 9 to 22 s each on one H200.", "HSE06 band edges of the host in our DFT code (2 atoms): 7 s on 16 vCPUs (AMD EPYC).", "DD-RSH-CAM single point, with a search for lower states, in our DFT code, 2 runs (54 atoms): 20 to 34 s each on one H200.", "DD-RSH-CAM relaxation, with a search for lower states, in our DFT code, 9 runs (54 atoms): 15 to 55 s each on one H200.", "DD-RSH-CAM band edges of the host in our DFT code (2 atoms): 8 s on 16 vCPUs (AMD EPYC).", "HSE06 relaxation, with a search for lower states, in our DFT code (54 atoms): 861 s on 8 vCPUs (AMD EPYC).", "DD-RSH-CAM relaxation, with a search for lower states, in our DFT code (54 atoms): 2,514 s on 8 vCPUs (Intel Xeon).", "HSE06 single point of a reference in our DFT code, 2 runs (1 to 2 atoms): 7 to 29 s each on 8 vCPUs (AMD EPYC).", "r²SCAN+rVV10 single point, with a search for lower states, in our DFT code, 5 runs (54 atoms): 61 to 242 s each on 8 vCPUs (AMD EPYC, Intel Xeon).", "r²SCAN+rVV10 single point of a reference in our DFT code, 2 runs (1 to 2 atoms): 6 s each on 8 vCPUs (AMD EPYC, Intel Xeon)."]}